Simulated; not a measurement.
{"formula": "Ag3P2O7", "space_group": "Imma", "property": "dielectric response", "method": {"name": "PBEsol+U (U = 5 eV on Ag) perturbation theory, at 0 K, in its magnetic order and averaged over that order's domains", "program": "dft", "known_error": "In our tests of PBEsol on magnetic insulators, nearly all with a U, the electronic permittivity was typically 17% above the measured one (17 crystals, whose mean errors ran from 5 to 40%), and the static one typically 15% off, mostly too high, and at worst by about 43% (19, many measured at room temperature), but no tested crystal had a moment on a 4d or 5d metal."}, "notes": ["The indices and the reflectance, at normal incidence, hold well below the gap and above the vibrations, and the polarisability is by Clausius and Mossotti's relation. A single permittivity is a mean over directions, and the single index and the reflectance follow from the mean electronic permittivity. The principal indices are listed lowest first, and the birefringence is their spread.", "Tensors have x along a and y in the plane of a and b, and a Born tensor is that of the atom at its site's listed position, with a row for each direction of the field. An element's sites are numbered in the structure's order.", "The listed frequencies are harmonic, at Γ and transverse, with each degenerate set given once. Stability away from Γ wasn't calculated.", "The remaining notes are on the crystal's structure and ground state.", "r²SCAN can choose the wrong magnetic order, or give one to a crystal that really has none."], "caution": "Some of these results are doubtful; see the notes after them.", "structure": {"cell": {"a": 8.686, "b": 14.099, "c": 5.568}, "sites": [["Ag", "4c", 0.25, 0.25, 0.25], ["Ag", "8f", 0.2075, 0, 0], ["P", "8h", 0, 0.1461, 0.6132], ["O", "4e", 0, 0.25, 0.7358], ["O", "8h", 0, 0.0754, 0.8156], ["O", "16j", 0.1473, 0.139, 0.4618]], "relaxed_in": "r²SCAN", "starting_structure": "a calculated one from the Open Quantum Materials Database"}, "values": {"static_permittivity": 10.2, "electronic_permittivity": 5.61, "ionic_permittivity": 4.62, "refractive_index": 2.37, "principal_refractive_indices": [2.323, 2.341, 2.438], "birefringence": 0.115, "reflectance_below_the_gap": 0.165, "electronic_polarisability_Å3_per_formula_unit": 25.0, "static_permittivity_tensor": [[9.66, 0, 0], [0, 8.78, 0], [0, 0, 12.2]], "electronic_permittivity_tensor": [[5.94, 0, 0], [0, 5.4, 0], [0, 0, 5.48]], "born_charges_e": [{"site": "Ag1", "mean": 1.67, "tensor": [[1.78, 0, -0.91], [0, 1.61, 0], [-1.01, 0, 1.62]]}, {"site": "Ag2", "mean": 1.44, "tensor": [[1.39, 0, 0], [0, 1.77, -0.23], [0, -0.11, 1.18]]}, {"site": "P", "mean": 3.63, "tensor": [[5.06, 0, 0], [0, 2.61, -0.42], [0, 0.08, 3.21]]}, {"site": "O1", "mean": -1.59, "tensor": [[-1.15, 0, 0], [0, -2.45, 0], [0, 0, -1.17]]}, {"site": "O2", "mean": -1.87, "tensor": [[-1.75, 0, 0], [0, -1.71, 1.2], [0, 0.91, -2.15]]}, {"site": "O3", "mean": -1.62, "tensor": [[-2.51, 0.04, 0.79], [-0.33, -1.12, 0.2], [0.79, 0.4, -1.23]]}], "infrared_active_frequencies_cm-1": [45, 53, 70, 74, 89, 100, 117, 122, 146, 166, 185, 231, 271, 283, 312, 342, 394, 449, 480, 517, 524, 582, 693, 866, 941, 975, 977, 1087, 1101], "permittivity_that_each_adds": [1.56, 0.01, 0.0, 0.44, 0.0, 0.24, 0.17, 0.01, 0.34, 0.02, 0.42, 0.18, 0.03, 0.03, 0.16, 0.07, 0.0, 0.05, 0.02, 0.11, 0.15, 0.01, 0.02, 0.05, 0.01, 0.06, 0.31, 0.06, 0.08], "other_optical_frequencies_cm-1": [24, 49, 55, 56, 59, 79, 86, 90, 97, 104, 110, 140, 142, 178, 219, 228, 236, 259, 264, 290, 332, 355, 394, 396, 451, 465, 490, 508, 530, 542, 576, 697, 865, 934, 977, 987, 1000, 1023, 1102, 1110], "highest_polar_longitudinal_frequency_cm-1": 1128}, "ground_state": {"method": "r²SCAN", "program": "dft", "energy_above_hull_meV_per_atom": 0, "magnetic_order": "antiferromagnetic"}, "notes_on_the_results": {"notes": ["In r²SCAN the gap is under 0.3 eV, so the crystal was relaxed again in PBEsol+U, with a U of 5 eV on Ag. These results are for that crystal, and the structure that is given is the one from which it began. The new cell is 1.5% larger, and its gap on the k-mesh is 0.66 eV.", "The k-mesh may be coarse for the vibrations. It wasn't refined further, since a small error in their forces would change the static permittivity by under 4%.", "The least direct gap is only 0.62 eV in PBEsol+U, whose gaps are usually too narrow, so the electronic permittivity and the figures that grow with it may be too large. In our tests r²SCAN's ε∞ was 7% above measurement in GaAs, but 29% in Cu₂O, whose band edge has d states.", "Of the 4.62 that the ions add to the mean permittivity, 1.56 comes from the vibration at 45 cm⁻¹ (kinetic energy 75% Ag and 17% O), 0.44 from that at 74 cm⁻¹ (61% O, 21% Ag and 18% P) and 0.42 from that at 185 cm⁻¹ (54% O, 35% Ag and 11% P). The polar vibrations' mean frequency, weighted by what each adds and taken over inverse squares, is 70 cm⁻¹.", "The lowest optical vibration's kinetic energy is 98% Ag, and the highest one's 61% O and 39% P.", "With so narrow a gap the electronic permittivity can be far off.", "The structure's symmetry forbids piezoelectricity.", "The remaining notes are on the crystal's structure and ground state.", "The crystal's relaxation began in space group C2/c with 24 atoms in the primitive cell, and ended within 0.03 Å of the higher symmetry of space group Imma.", "Without a U, the gap in r²SCAN of a compound with moments on an open d shell can be several times too narrow."]}, "run_times": {"this_property": ["PBEsol+U single point, 3 runs (24 atoms, spin-polarised): from 14 s (36 k-points) to 61 s (192 k-points) on 16 vCPUs (Intel Xeon), summing to 93 s.", "PBEsol+U single point, 2 runs (24 atoms, 24 k-points, spin-polarised, light settings): 19 to 24 s each on 4 vCPUs (Intel Xeon).", "PBEsol+U search for the lowest filling of the orbitals, 2 runs (24 atoms, spin-polarised, light settings): 18 s (12 k-points) and 28 s (9 k-points) on 4 vCPUs (Intel Xeon).", "PBEsol+U relaxation, 2 runs (24 atoms, spin-polarised): 38 s (120 k-points, 2 steps) and 83 s (60 k-points, 9 steps) on 16 vCPUs (Intel Xeon).", "PBEsol+U single point with band energies, 3 runs (24 atoms, 120 k-points, spin-polarised): from 41 s (bands at 194 k-points) to 59 s (bands at 30 k-points) on 16 vCPUs, summing to 2.5 min.", "PBEsol+U DFPT Γ-point phonons, permittivity and Born charges with their ground state (24 atoms, 120 k-points, further k-points of its own for the field's response, spin-polarised): 36 min on 16 vCPUs (Intel Xeon).", "Together these used 11 vCPU-hours."]}}